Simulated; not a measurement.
{"formula": "Zr2Se3", "space_group": "C2/c", "property": "optical response and colour of a metal", "method": {"name": "r²SCAN", "program": "dft", "known_error": "In our tests on 21 metals, its reflectance near 633 nm missed the measured one by 4 percentage points in the median, but by 19 to 28 in copper, TiN and AuAl₂, and in an earlier test by 38 in VN."}, "notes": ["The spectrum is that of independent particles, without local fields or spin–orbit coupling. The free electrons' damping isn't calculated, but taken as 0.1 eV. The transitions between bands are smeared by 0.1 eV, and their lifetimes, which would smooth peaks and dips, are left out.", "A reflectance is a flat surface's at normal incidence, and the colour is that of its mirror reflection in daylight. They and ε are means over polarisations. The film is free-standing and has that mean ε, and the sunlight is AM1.5G. The sphere is far smaller than the wavelength, and a value for a range is a mean over photon energy. The dip is the lowest clear local minimum from 390 to 750 nm, and its place is only rough.", "The lowest plasmon is taken as the first energy at which ε₁ rises through zero with an ε₂ under 2, or under 5 if that zero is sharp. The strongest peak of energy loss can lie far higher. Over 8 eV ε₁ often grazes zero, so the plasmon can be many eV wide, and another zero could have counted. Its energy hasn't been tested against measurement.", "The remaining notes are on the crystal's structure and ground state.", "The crystal lies 49 meV per atom above another structure of this formula, one built by analogy with a form of Hf₂Se₃, in space group Cc."], "structure": {"cell": {"a": 6.598, "b": 11.388, "c": 6.534, "beta": 109.56}, "sites": [["Zr", "4e", 0, 0.2477, 0.25], ["Zr", "4e", 0, 0.9191, 0.25], ["Se", "4c", 0.25, 0.25, 0], ["Se", "8f", 0.2363, 0.4208, 0.5029]], "relaxed_in": "r²SCAN", "starting_structure": "a calculated one from the Alexandria database"}, "values": {"unscreened_plasma_energy_of_free_electrons_eV": 3.99, "least_unscreened_plasma_energy_over_polarisations_eV": 2.42, "polarisation_of_plasmon_and_onset": "in the direction in which the crystal conducts best", "lowest_plasmon_eV": 19.2, "interband_onset_eV": null, "reflectance_percent": {"450 nm": 26, "550 nm": 22, "633 nm": 23, "650 nm": 26}, "permittivity_at_633_nm": {"ε1": 1.1, "ε2": 3.9}, "dip_in_reflectance": {"wavelength_nm": 600, "reflectance_percent": 21}, "interband_ε2": {"0.5 eV": 9.5, "0.75 eV": 10, "1 eV": 20, "1.25 eV": 16, "1.5 eV": 8.8, "2 eV": 3.7, "3 eV": 6.3, "5 eV": 8.3}, "colour_CIELAB": {"L*": 54, "a*": 3, "b*": -6, "C*": 6}, "sunlight_absorbed_by_an_opaque_piece_percent": 53, "daylight_through_a_10_nm_film_percent": 64, "width_of_hyperbolic_range_eV": 0.33, "absorption_of_a_small_sphere_in_water_um2_per_um3": {"400 to 700 nm": 17, "700 to 1350 nm": 15}, "mean_interband_ε2_from_800_to_2500_nm": 14}, "ground_state": {"method": "r²SCAN", "program": "dft", "energy_above_hull_meV_per_atom": 49, "magnetic_order": "none"}, "notes_on_the_results": {"notes": ["The free electrons' plasma energy is 3.99 eV (5.1 at 38° from c, 4.0 along b and 2.4 at 18° from a). The plasmon is given for light polarised in the direction in which the crystal conducts best. That polarisation's ε₁ first rises through zero at 1.86 eV, but with an ε₂ of 2.7 that is too damped to count as a plasmon. With such a loss a zero counts only if its width is under a fifth of its energy, and this one's width is 0.41 eV. The lowest zero that is sharp, or has little loss, is the plasmon at 19.20 eV.", "Up to 8 eV, the mean ε₂ of the transitions between bands has local peaks of 20 at 1.0 eV and 8.2 at 4.9 eV. For light polarised in the direction in which the crystal conducts best, the ε₂ of the transitions between bands is already over 1 at 0.3 eV, the lowest energy that is looked at, so no onset is given. A clear window, in which it stays under 1 just above the plasmon, is looked for only where the plasmon lies under 5 eV.", "At 633 nm, by axis, ε is −0.49 + 4.7i at 28° from c, 1.6 + 3.2i at 47° from a and 2.1 + 3.8i along b. Depending on the polarisation, the reflectance runs from 17 to 32%, a contrast of 15 points.", "Between 0.5 and 5 eV, a small sphere of it in water absorbs with its most prominent peak at 1.66 eV, where its cross-section for each volume is 38 μm² per μm³ and ε is −2.8 + 2.9i for the polarisation that absorbs most. The sphere's plasmon needs ε₁ near −3.5 and a small ε₂.", "From 0.60 eV to 0.93 eV the crystal is hyperbolic: ε₁ is negative for one polarisation and positive for another, and in both larger in size than ε₂. The loss matters least at 0.72 eV, where ε is −49 + 12i at 41° from c and 18 + 8.5i at 21° from a. Its lower end is set by the positive ε₁, and just beyond it ε is 6.6 + 7.6i at 21° from a. Its upper end is set by the positive ε₁, and just beyond it ε is 24 + 25i at 23° from a."]}, "run_times": {"this_property": ["r²SCAN single point with independent-particle optics (10 atoms, 288 k-points, 158 bands, k·p interpolation between the k-points): 60 s on 16 vCPUs (AMD EPYC)."]}}